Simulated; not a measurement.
{"formula": "BaSr2Bi2", "space_group": "P-3m1", "property": "Bader charges", "method": {"name": "r²SCAN+rVV10, with Bader's analysis of the density", "program": "our DFT code", "known_error": "In our tests on over 100 crystals, our DFT code's and VASP's mean charges of an element differed by 0.01 e in the median, and by about 0.3 e at most, in perchlorates, where our DFT code's match a calculation with all the electrons."}, "notes": ["A Bader charge is not an oxidation state: in a salt it's usually smaller, and in an alloy it also counts how the atoms share the space.", "Our own script averages the atoms' charges, and gives any maximum of the density on a bond between two like atoms of a non-metal or metalloid to those atoms.", "The values leave out spin–orbit coupling.", "The remaining notes are on the crystal's structure and ground state.", "Without spin–orbit coupling, the gap in r²SCAN+rVV10 of a compound of Pb, Bi or Po can be far wider than the real one, as it is in PbTe and Bi₂Te₃.", "With spin–orbit coupling a gap in r²SCAN+rVV10 is usually too narrow, so it needn't be nearer the real one than the gap without."], "values": {"mean_charges_e": {"Ba": 1.31, "Sr": 1.35, "Bi": -2.01}, "mean_basin_volumes_Å3": {"Ba": 32.5, "Sr": 24.6, "Bi": 68.6}}, "structure": {"cell": {"a": 5.523, "c": 8.289}, "sites": [["Ba", "1a", 0, 0, 0], ["Sr", "2d", "1/3", "2/3", 0.3486], ["Bi", "2d", "1/3", "2/3", 0.768]], "relaxed_in": "r²SCAN+rVV10", "starting_structure": "a calculated one from the Alexandria database"}, "ground_state": {"method": "r²SCAN+rVV10", "program": "our DFT code", "energy_above_hull_meV_per_atom": 6, "magnetic_order": "none"}, "run_times": {"this_property": ["Our DFT code, r²SCAN+rVV10 single point with Bader charges (5 atoms, 240 k-points): 8 s on 4 vCPUs (AMD EPYC)."]}}